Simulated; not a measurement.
{"formula": "Tb2Co(SO4)2(TeO3)2", "space_group": "P-1", "property": "electric field gradients and quadrupole couplings", "method": {"name": "r²SCAN+U (U = 2.3 eV on Co)", "program": "our DFT code", "known_error": "In our tests on 74 crystals, none a known magnet or with a U, 83 quadrupole couplings lay typically 10% from the measured ones, but small ones can be far off, and in four salts with nearly degenerate d orbitals Fe's Mössbauer splittings were mostly 1.6 to 3 times too large."}, "notes": ["The gradients are for atoms at rest. Vzz is the tensor's principal value of largest size. A coupling is the size of eQVzz/h, for the isotope's tabulated quadrupole moment Q (Stone, IAEA, INDC(NDS)-0833, 2021). A site's number counts its element's sites in the structure's order.", "Spin–orbit coupling is left out, which can move the gradients at and beside Te. In our tests it moved some heavy elements' by next to nothing, and Bi's in Bi₂Se₃ by over half.", "The gradients are those of the magnetic state, whose order, uneven filling of the orbitals or slight distortion can give a site a gradient or an asymmetry that the structure's symmetry forbids. Where it makes a site's atoms differ, the largest is given. An NQR line leaves out the hyperfine field of that order, which would split it.", "Any hyperfine field from the 4f moments of Tb is left out.", "The remaining notes are on the crystal's structure and ground state.", "Tb is calculated as trivalent, with its 4f electrons held in the core, so their moment and levels are left out. Its PAW file is pslibrary's, regenerated with an added f projector that was set by agreement with VASP.", "Tb's filled 4f level can really lie above the anions' bands, and narrow the gap greatly.", "VASP's runs for spin–orbit coupling didn't start from the ground state's filling of the orbitals, and with a U they may have ended in others.", "In our tests on oxides, the gap in r²SCAN with a U missed measured ones by 0.5 eV on average, and was about as often too wide as too narrow.", "The ground state's values with spin–orbit coupling are our DFT code's without it, plus the changes that VASP finds in r²SCAN+U, since our DFT code can't add it with our PAW files that hold 4f electrons in the core.", "r²SCAN+U can choose the wrong magnetic order, or give one to a crystal that really has none."], "caution": "Some of these results are doubtful; see the notes after them.", "structure": {"cell": {"a": 5.269, "b": 7.822, "c": 8.103, "alpha": 64.55, "beta": 72.84, "gamma": 85.87}, "sites": [["Tb", "2i", 0.0797, 0.251, 0.5181], ["Co", "1a", 0, 0, 0], ["Te", "2i", 0.4846, 0.727, 0.161], ["S", "2i", 0.2336, 0.7542, 0.7496], ["O", "2i", 0.0962, 0.593, 0.7558], ["O", "2i", 0.1288, 0.7745, 0.9292], ["O", "2i", 0.1785, 0.924, 0.5868], ["O", "2i", 0.2511, 0.5608, 0.3955], ["O", "2i", 0.2524, 0.9222, 0.1687], ["O", "2i", 0.2764, 0.1938, 0.7498], ["O", "2i", 0.4784, 0.2694, 0.2858]], "relaxed_in": "r²SCAN+U (U = 2.3 eV on Co)", "starting_structure": "a calculated one from the Materials Project"}, "values": {"sites": {"Tb": {"Vzz_1e21_V_per_m2": null}, "Co": {"Vzz_1e21_V_per_m2": 10.4, "asymmetry": 0.4, "Vzz_axis": "at 66° to its shortest bond (to O)", "isotope": "59Co", "quadrupole_coupling_size_MHz": 106, "highest_NQR_line_MHz": 22.3}, "Te": {"Vzz_1e21_V_per_m2": -49.1, "asymmetry": 0.13}, "S": {"Vzz_1e21_V_per_m2": 1.87, "asymmetry": 0.63, "isotope": "33S", "quadrupole_coupling_size_MHz": 3.14, "highest_NQR_line_MHz": 1.67}, "O1": {"Vzz_1e21_V_per_m2": 12.7, "asymmetry": 0.13, "isotope": "17O", "quadrupole_coupling_size_MHz": 7.88, "highest_NQR_line_MHz": 2.36}, "O2": {"Vzz_1e21_V_per_m2": 13.6, "asymmetry": 0.14, "isotope": "17O", "quadrupole_coupling_size_MHz": 8.45, "highest_NQR_line_MHz": 2.52}, "O3": {"Vzz_1e21_V_per_m2": 13.1, "asymmetry": 0.19, "isotope": "17O", "quadrupole_coupling_size_MHz": 8.1, "highest_NQR_line_MHz": 2.41}, "O4": {"Vzz_1e21_V_per_m2": 10.0, "asymmetry": 0.05, "isotope": "17O", "quadrupole_coupling_size_MHz": 6.19, "highest_NQR_line_MHz": 1.86}, "O5": {"Vzz_1e21_V_per_m2": 10.3, "asymmetry": 0.22, "isotope": "17O", "quadrupole_coupling_size_MHz": 6.37, "highest_NQR_line_MHz": 1.89}, "O6": {"Vzz_1e21_V_per_m2": 9.82, "asymmetry": 0.55, "isotope": "17O", "quadrupole_coupling_size_MHz": 6.08, "highest_NQR_line_MHz": 1.73}, "O7": {"Vzz_1e21_V_per_m2": 13.6, "asymmetry": 0.1, "isotope": "17O", "quadrupole_coupling_size_MHz": 8.44, "highest_NQR_line_MHz": 2.53}}}, "ground_state": {"method": "r²SCAN+U", "program": "our DFT code", "energy_above_hull_meV_per_atom": 0, "magnetic_order_without_4f_moments": "ferromagnetic", "kind_of_order_is_decided_in_this_method": false}, "notes_on_the_results": {"notes": ["In 10²¹ V/m², Vzz comes out as −4.89 (asymmetry 0.87) at Tb. That isn't given as a value, since the 4f electrons are frozen as a round shell, which leaves out their own gradient.", "By Löwdin's projections, Co's d orbitals hold 7.22 electrons, and dxy + dx²−y² − (dxz + dyz)/2 − dz² is +0.38, with z along the axis of Vzz. These counts move charge from anions to cations, so they compare only between sites with like neighbours, and to about 0.03 electron. A positive imbalance makes Vzz more positive, but uneven p orbitals, which aren't counted, often outweigh it.", "Where the asymmetry is near 1, Vzz's sign and axis say little.", "The remaining notes are on the crystal's structure and ground state.", "The magnetic order is undecided, since the lowest states are too close to rank with confidence.", "The gap depends on the order: in r²SCAN+U and on the same k-points, another state, with opposed spins and no net moment, has a gap that is 0.06 eV wider.", "The electrons with a U may settle in several states, and this is the lowest that a search found in this cell."]}, "run_times": {"this_property": ["Our DFT code, r²SCAN+U single point with electric field gradients (21 atoms, 160 k-points, spin-polarised): 60 s on 16 vCPUs (AMD EPYC).", "Our DFT code, r²SCAN+U single point (21 atoms, 160 k-points, spin-polarised): 68 s on 16 vCPUs (AMD EPYC).", "Together these used 34 vCPU-minutes."]}}